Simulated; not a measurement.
{"step": "SiCl2I2* → SiClI2* + Cl*", "face": "C54-TiSi₂(131)", "about": "Part of a network of reactions for the thermal atomic layer deposition of TiSi2 on itself. The slab was cut from the crystal at rev-vdW-DF2's lattice (a = 4.805, b = 8.267, c = 8.541 Å), and is 7.5 Å thick, with its lowest 50% of atoms held and Si and Ti outermost. In rev-vdW-DF2 its surface energy is 10% above that of the lowest face that was tried, (111), at chemical potentials midway between those of the film's equilibria with its two neighbouring solids. In rev-vdW-DF2's tests of this slab with Cl, CO and an adatom, a finer k-mesh than the energies' moved an energy of adsorption by up to 0.01 eV (0.8%), a wider cell (where the site was the same) by 0.008 eV (0.5%), and more held layers by 0.01 eV (0.7%), where the percentages are of those energies' mean size. By rev-vdW-DF2's static energies this ending would take up more Si even at the film's Si-poor limit, so a lone fragment here binds to a face that would probably be partly covered. The film is taken to be this form of the crystal, though it may grow in another, or be amorphous.", "method": "Plane-wave PAW DFT in our DFT code. rev-vdW-DF2 made the structures and vibrations, from starts that learned potentials proposed, and r²SCAN+rVV10, optB88-vdW and RPBE are single points on those structures. optB88-vdW is close kin to rev-vdW-DF2, so their agreement shows little, and RPBE has no dispersion, so it binds large fragments too weakly. A star marks what is adsorbed. Each fragment is alone in its cell on a clean face, where a film that grows is crowded and rough. Energies are electronic, with no zero-point energy unless they say so. The slab is Ti24Si48, with its lowest 36 atoms held, in a cell of 1.11 nm² by 25 Å, with a dipole correction. Its k-mesh is 2×2 shifted for structures and 3×3 shifted for energies, which are extrapolated from a Gaussian smearing of 0.2 eV. Each energy had a search for lower electronic states. rev-vdW-DF2's also tested for a magnet, and the other methods have spin only where it found one. Wavenumbers are with the slab held still, so by the reduced mass the stretch of a bond to one of its atoms is too low, by up to about half where that atom is much the lighter. Reactants and products are each at their lowest found, and apart, from runs that aren't among those timed here. For a metal complex that any cycle doses, a whole silane, H2, O2, O3 and N2O, that is only among the forms in which it lands from the gas. Free molecules and solids were relaxed in rev-vdW-DF2 too, in cells and meshes of their own, and each method has one cutoff for them and the slab. Atoms count as bonded within 1.22 times the sum of their covalent radii plus 0.1 Å, and hollows of different stacking aren't told apart.", "search": "The learned potential PET-MAD began 18 scans and 40 guesses with the bonds half made, and refined the lowest. DFT tried 1 of the lowest paths, and a lower one may exist. Moves between sites and conformers are taken to be faster than the step. One calculator jumped between all these structures, which is the likely cause of any warning on its trajectory's energy.", "known_errors": ["Against 15 barriers of small molecules on Ru, Rh, Ir and NiAl, derived from measurements (three are those of functionals that match molecular beams, one of them RPBE), the mean absolute error was 0.41 eV (46% of the mean size) in rev-vdW-DF2, 0.50 (55%) in r²SCAN+rVV10, 0.35 (39%) in optB88-vdW and 0.16 (18%) in RPBE. On average rev-vdW-DF2 put the 7 from the gas 0.56 eV (77%) too low, the 5 splittings on the surface 0.29 eV (31%) too low and the 3 recombinations 0.28 eV (22%) too high. In rev-vdW-DF2, 29 differences between them of over 0.2 eV (0.87 on average) were 58% off, and 86% had the right sign. So rev-vdW-DF2 missed our pass mark (0.2 eV and 25%, with differences under 50% off and 85% right in sign). RPBE met it. Trends between faces are barely tested. No measured case had a halogen, a precursor or a large ligand, or was on Mo or a silicide.", "A random 162 steps were searched again on PET-MAD alone, about three times as hard and from another seed. In rev-vdW-DF2 its top was over 0.1 eV lower (about 14% of a typical barrier) in 24, and that much higher in 11. Only 10 of the lower ones were converged saddles that lead to the products, and those were at most 0.5 eV lower.", "As a test of the program alone, VASP made r²SCAN+rVV10 single points on the same structures for 1099 steps of smaller fragments without spin. Its barriers differed from our DFT code's by a mean 0.004 eV (0.6% of their mean size), and by at most 0.03."], "outcome": "The top is a saddle that was converged on DFT's forces, with a negative curvature along its mode. DFT relaxations from its two sides gave the structures before and after it. Those could stop at 0.05 eV/Å, so either may be a shelf and no true minimum.", "top_above_the_reactants_eV": {"rev-vdW-DF2": 0.01, "r²SCAN+rVV10": 0.03, "optB88-vdW": 0.01, "RPBE": 0.02, "range": "0.02 eV, of values near zero (0.02 eV without RPBE)"}, "top_above_the_free_molecule_eV": {"rev-vdW-DF2": -2.66, "r²SCAN+rVV10": -2.5, "optB88-vdW": -2.63, "RPBE": -0.99, "range": "1.67 eV, 76% of their mean size (0.16 eV without RPBE)", "signs": "agree"}, "reaction_energy_eV": {"rev-vdW-DF2": -1.31, "r²SCAN+rVV10": -1.39, "optB88-vdW": -1.4, "RPBE": -1.49, "range": "0.18 eV, 13% of their mean size (0.09 eV without RPBE)", "signs": "agree"}, "rates": {"about": "By transition-state theory, at kT/h over the highest in free energy of the top and the two sides, with no tunnelling, diffusion or count of equivalent paths. Where two fragments meet, a constant is per site, and is to be multiplied by both coverages. The adsorbate's atoms vibrate harmonically on a rigid slab, with imaginary modes and those under 50 cm⁻¹ raised to that, which understates the entropy of what is loosely bound.", "°C": [200, 300, 400], "forward": {"rev-vdW-DF2_zero_point_change_to_the_top_eV": -0.01, "rev-vdW-DF2_prefactor_over_the_top_at_300_°C_per_s": "4.2e+12", "log10_rate_constant_per_s": {"rev-vdW-DF2": [12.6, 12.6, 12.6], "r²SCAN+rVV10": [12.4, 12.4, 12.5], "optB88-vdW": [12.6, 12.6, 12.6], "RPBE": [12.5, 12.6, 12.6], "range": [0.2, 0.2, 0.1], "range_without_RPBE": [0.2, 0.2, 0.1]}}, "backward": {"rev-vdW-DF2_zero_point_change_to_the_top_eV": -0.01, "rev-vdW-DF2_prefactor_over_the_top_at_300_°C_per_s": "1.6e+12", "log10_rate_constant_per_s": {"rev-vdW-DF2": [-1.8, 0.6, 2.4], "r²SCAN+rVV10": [-2.9, -0.2, 1.6], "optB88-vdW": [-2.7, -0.1, 1.7], "RPBE": [-3.8, -1.0, 0.9], "range": [2.0, 1.6, 1.5], "range_without_RPBE": [1.1, 0.8, 0.8]}}, "from_the_gas": {"about": "Of an ideal gas that is trapped at every collision, and then either leaves or takes this step, on 15 sites a nm².", "collisions_per_site_and_s_at_10_Pa": [4300.0, 3900.0, 3600.0], "log10_chance_per_collision": {"rev-vdW-DF2": [0.0, 0.0, 0.0], "r²SCAN+rVV10": [0.0, 0.0, 0.0], "optB88-vdW": [0.0, 0.0, 0.0], "RPBE": [0.0, 0.0, 0.0], "range": [0.0, 0.0, 0.0], "range_without_RPBE": [0.0, 0.0, 0.0]}}}, "in_rev-vdW-DF2": {"apart": {"SiCl2I2*": "Cl to 1 Ti; Si to 1 Si and 1 Ti; I to 1 Ti; I to 1 Si and 1 Ti", "Cl*": "Cl to 1 Ti", "SiClI2*": "Si to 1 Si and 2 Ti; I to 1 Ti (×2)"}, "along_the_path": {"before": {"eV_against_the_top_on_the_structures_mesh": -0.02, "parting_Cl1–Si2_Å": 2.37, "bonded": "Cl to 1 Ti; Si to 1 Si and 1 Ti; I to 1 Ti; I to 1 Si and 1 Ti"}, "top": {"eV_against_the_top_on_the_structures_mesh": 0.0, "parting_Cl1–Si2_Å": 2.66, "bonded": "Cl to 1 Ti; Si to 1 Si and 1 Ti; I to 1 Ti; I to 1 Si and 1 Ti"}, "after": {"eV_against_the_top_on_the_structures_mesh": -0.18, "parting_Cl1–Si2_Å": 3.75, "bonded": "Cl to 1 Ti; Si to 1 Si and 1 Ti; I to 1 Ti; I to 1 Si and 1 Ti"}}, "at_the_top": {"bonds_to_the_slab_Å": {"Cl1–Ti(s)": [2.35], "Si2–Ti(s)": [2.68], "Si2–Si(s)": [2.71], "I4–Ti(s)": [2.74], "I5–Si(s)": [2.81], "I5–Ti(s)": [3.09]}, "own_bonds_Å": {"Cl1–Si2": 2.66, "Si2–Cl3": 2.12, "Si2–I4": 2.73, "Si2–I5": 3.12}, "bader_charge_e": -1.09, "bader_charges_e": {"Cl1": -0.61, "Si2": 0.94, "Cl3": -0.72, "I4": -0.37, "I5": -0.33}, "work_function_eV": {"clean": 4.38, "with_it": 4.88}, "d_band_centre_of_the_bonded_atoms_when_clean_eV": 1.04, "largest_move_of_a_slab_atom_Å": 0.24, "wavenumbers_cm-1": "72i 34 40 47 49 73 85 93 106 117 144 156 213 262 451", "structure_Å": "Cl1 0.00 0.00 2.44; Si2 -0.29 -2.59 1.92; Cl3 0.02 -3.44 3.84; I4 -2.94 -2.34 2.51; I5 2.83 -2.57 2.10; Ti(s) 0.09 0.08 0.09; Ti(s) 1.03 -2.88 -0.39; Si(s) -1.09 -4.28 -0.04; Ti(s) -3.56 -3.13 -0.04; Si(s) 2.61 -0.93 -0.17"}}, "doubts": ["Some of these results are doubtful; see the notes after them."], "notes_on_the_results": {"doubts": ["On PET-MAD the molecule broke as it landed in 79 of 112 tries, so it probably also has a faster way to split than this one."]}, "run_times": ["a search for a fragment's poses with the learned potential PET-MAD (77 atoms): 929 s on 16 vCPUs (AMD EPYC).", "a search for a step's saddles with the learned potential PET-MAD (77 atoms): 1,005 s on 16 vCPUs (Intel Xeon).", "rev-vdW-DF2 search for a saddle and its ends in our DFT code, with the learned potential PET-MAD choosing the steps (77 atoms): 2,024 s on 16 vCPUs (Intel Xeon).", "rev-vdW-DF2 relaxation of a slab in our DFT code (72 atoms): 31 s on 16 vCPUs (AMD EPYC).", "rev-vdW-DF2 single point on a slab in our DFT code, with a search for lower electronic states, 3 runs (72 to 77 atoms): 14 to 425 s each on 16 vCPUs (AMD EPYC).", "r²SCAN+rVV10 single point on a slab in our DFT code, with a search for lower electronic states, 2 runs (72 to 77 atoms): 86 to 104 s each on 16 vCPUs (AMD EPYC).", "optB88-vdW single point on a slab in our DFT code, with a search for lower electronic states, 2 runs (72 to 77 atoms): 31 to 105 s each on 16 vCPUs (AMD EPYC, Intel Xeon).", "RPBE single point on a slab in our DFT code, with a search for lower electronic states, 2 runs (72 to 77 atoms): 40 to 48 s each on 16 vCPUs (Intel Xeon).", "rev-vdW-DF2 force constants of an adsorbate by finite differences in our DFT code (77 atoms): 334 s on 16 vCPUs (AMD EPYC)."]}